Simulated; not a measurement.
{"material": "amorphous Ti₀.₈Hf₀.₂O₂ on monolayer WS₂", "family": "amorphous insulators on monolayer channels", "design": {"channel": "WS2", "host": "Ti", "guest": "Hf", "share": 0.2, "nitrogen": 0}, "what": "one periodic stack of amorphous Ti₀.₈Hf₀.₂O₂ and monolayer WS₂, with two interfaces", "formula": "Hf8Ti32W12H8O84S24", "method": "A stack is periodic, with one perfect trigonal prismatic sheet of 12 formula units between the two faces of a film of the insulator. The film was melted and quenched alone by the learned potential PET-MAD, with every mass set to 25 u, and four hydrogens on each face, which extra anions balance (two H₂O in an oxide). Restraints kept it within 21 Å, the anions apart, and each hydrogen on an anion near its face. That potential, with D3's dispersion, laid the sheet on the film and set the stack's height. Then r²SCAN+rVV10 relaxed its atoms for up to about eight steps at Γ, and r²SCAN at one other k-point lined up the sheet and the film's middle by the potentials at their atoms. The insulator's edges are medians over 6 cells of the glass alone, which PET-MAD quenched and r²SCAN relaxed. They are from PBE0 with 1/ε∞ of exact exchange, in one snapshot of PET-MAD's zero-point and 300 K vibrations. The sheet is cut from the 2H crystal, as r²SCAN+rVV10 relaxes that. Its edges are the free sheet's in HSE06, each moved as spin–orbit coupling moves r²SCAN's. The code is our DFT code, but for the crystal, the spin–orbit shifts and the glass's ε∞, which are VASP's.", "check_against_measurements": {"summary": "This method failed its check, against 20 barriers for holes by photoemission on MoS₂ and WS₂ of one or more layers. A change of insulator was 1.31 eV off (root mean square), where 0.5 was allowed and predicting no change gives 1.28. The values were 1.0 eV off, and the worst, one each of TiO₂ and ZnO, 2.5 eV. Three changes of channel on silica were 0.95 eV off, against 0.57. Six conduction edges by internal photoemission were from 0.4 eV too low to 1.4 eV too high. These figures are from before hydrogen was tethered to the anions in the melt. The channel's gap, which the barrier for electrons subtracts, is unchecked, as are the density, the permittivity and the bonds.", "properties": {}}, "caveats": ["The barriers rest on the dipoles of the film's faces, which the potential and the assumed amount of hydrogen set, and the standard errors leave that out. The potential feels no long-range field, and nothing keeps a film unpolarised. So a stack's barriers are for the film's middle, between faces whose own can differ by 2 eV. An insulator that is grown on a sheet may meet it quite differently, and its screening of the sheet's gap isn't included.", "A stack has a gap if r²SCAN gives it over 0.3 eV at its one k-point. The others are averaged in, and the mean is unsound if they are the majority.", "By our own rule, a cell is partly crystallised if its cations' strongest Bragg peak is over half a perfect crystal's. Glassy ones have 0.15 to 0.4 of it, and some lie between.", "The hybrid's gaps of these glasses can miss those of real films by about 2 eV either way. Silica's is 9.9 eV against a measured 8.9 (Afanas'ev and Stesmans, 2000).", "The quick quench leaves defects in some films, such as molecules of water, or silicon with under four anions."], "this_stack": {"electron_barrier_ev": -0.113, "hole_barrier_ev": 2.83, "r2scan_gap_at_one_k_point_ev": 1.325}, "mean_of_all_stacks": {"electron_barrier_ev": 0.194, "hole_barrier_ev": 2.522, "percent_with_a_gap": 100.0}, "partly_crystallised": false, "strongest_bragg_peak_of_the_cations": 0.259, "closest_pair_across_without_hydrogen": {"atoms": "S–O", "angstrom": 2.96}, "hydrogens_on_no_anion": 0, "quench_ps": 14.7, "structure_from_learned_potential": {"lattice_angstrom": [[10.97, 0.0, 0.0], [-5.485, 9.5, 0.0], [0.0, 0.0, 23.949]], "sites_fractional": [["W", 0.1781, 0.6694, 0.059], ["S", 0.8451, 0.3368, 0.9933], ["S", 0.8455, 0.3367, 0.1237], ["W", 0.3434, 0.0017, 0.0594], ["S", 0.0115, 0.6693, 0.9937], ["S", 0.0116, 0.669, 0.1244], ["W", 0.1783, 0.1692, 0.0587], ["S", 0.8446, 0.8359, 0.9941], ["S", 0.8446, 0.8372, 0.1245], ["W", 0.3447, 0.5026, 0.0589], ["S", 0.0117, 0.1699, 0.9935], ["S", 0.0117, 0.1704, 0.1236], ["W", 0.5121, 0.8365, 0.0589], ["S", 0.179, 0.5034, 0.9936], ["S", 0.178, 0.5032, 0.1238], ["W", 0.5121, 0.3361, 0.0587], ["S", 0.1775, 0.0021, 0.9939], ["S", 0.1777, 0.0034, 0.1244], ["W", 0.6779, 0.6697, 0.0595], ["S", 0.3451, 0.336, 0.9934], ["S", 0.3464, 0.3358, 0.1231], ["W", 0.8446, 0.0031, 0.0588], ["S", 0.5114, 0.6693, 0.9939], ["S", 0.5101, 0.6692, 0.1242], ["W", 0.6787, 0.1698, 0.0587], ["S", 0.3449, 0.8358, 0.9938], ["S", 0.3456, 0.8361, 0.1237], ["W", 0.845, 0.5032, 0.0588], ["S", 0.5098, 0.1667, 0.9949], ["S", 0.5119, 0.1698, 0.1242], ["W", 0.0114, 0.8357, 0.0593], ["S", 0.6786, 0.504, 0.9941], ["S", 0.678, 0.5024, 0.1242], ["W", 0.012, 0.3369, 0.0584], ["S", 0.6785, 0.0031, 0.9935], ["S", 0.6784, 0.0041, 0.1237], ["Ti", 0.8889, 0.4754, 0.3508], ["O", 0.7909, 0.2031, 0.8393], ["O", 0.5906, 0.807, 0.5485], ["O", 0.4147, 0.1079, 0.2986], ["O", 0.7832, 0.8079, 0.4899], ["O", 0.8877, 0.5528, 0.7202], ["O", 0.7248, 0.472, 0.3376], ["O", 0.062, 0.9871, 0.6792], ["O", 0.5391, 0.9972, 0.6675], ["O", 0.8013, 0.4266, 0.5755], ["O", 0.2456, 0.8593, 0.6951], ["O", 0.9372, 0.9128, 0.4049], ["O", 0.252, 0.4754, 0.5741], ["O", 0.1748, 0.1776, 0.4629], ["O", 0.1437, 0.4599, 0.3109], ["Ti", 0.4787, 0.3687, 0.7061], ["O", 0.1868, 0.2787, 0.353], ["O", 0.8646, 0.6136, 0.5043], ["Hf", 0.7818, 0.6077, 0.7799], ["O", 0.9807, 0.3463, 0.5465], ["Ti", 0.2522, 0.0193, 0.6976], ["O", 0.3711, 0.8856, 0.4427], ["Ti", 0.7415, 0.8131, 0.4067], ["O", 0.3292, 0.6873, 0.5005], ["Hf", 0.3844, 0.9886, 0.3624], ["Ti", 0.086, 0.0635, 0.6008], ["Ti", 0.2098, 0.6162, 0.5757], ["O", 0.5354, 0.1823, 0.5951], ["O", 0.2132, 0.2294, 0.5684], ["Ti", 0.0939, 0.9724, 0.4463], ["Ti", 0.8863, 0.4459, 0.5093], ["Ti", 0.5948, 0.3693, 0.5882], ["O", 0.0757, 0.4503, 0.8727], ["O", 0.6435, 0.8702, 0.2421], ["O", 0.4833, 0.5496, 0.5148], ["Ti", 0.5815, 0.4979, 0.356], ["O", 0.9857, 0.337, 0.7556], ["O", 0.8682, 0.2928, 0.3534], ["Hf", 0.4653, 0.5724, 0.6059], ["Hf", 0.6041, 0.7514, 0.7385], ["O", 0.6854, 0.6078, 0.4243], ["Ti", 0.2227, 0.6663, 0.3116], ["O", 0.2376, 0.737, 0.2423], ["O", 0.4347, 0.7629, 0.7465], ["O", 0.1414, 0.6363, 0.7816], ["O", 0.3725, 0.7096, 0.6235], ["Ti", 0.502, 0.8692, 0.4848], ["O", 0.6686, 0.6004, 0.5863], ["O", 0.4028, 0.1186, 0.4954], ["Hf", 0.961, 0.941, 0.7559], ["O", 0.7393, 0.0486, 0.5953], ["O", 0.089, 0.5709, 0.6389], ["O", 0.2871, 0.2723, 0.72], ["O", 0.4432, 0.3758, 0.618], ["O", 0.8326, 0.2966, 0.6535], ["O", 0.5782, 0.1109, 0.4037], ["Ti", 0.688, 0.6004, 0.499], ["O", 0.4942, 0.3006, 0.4012], ["Ti", 0.6153, 0.1863, 0.6761], ["O", 0.0141, 0.5877, 0.3044], ["Ti", 0.1253, 0.2885, 0.5223], ["Ti", 0.8421, 0.155, 0.7773], ["Ti", 0.7791, 0.9475, 0.533], ["O", 0.5414, 0.7546, 0.4341], ["Ti", 0.8994, 0.2172, 0.6057], ["O", 0.445, 0.8659, 0.3226], ["O", 0.9459, 0.2019, 0.4339], ["O", 0.4475, 0.1653, 0.7036], ["O", 0.5097, 0.5485, 0.694], ["O", 0.8369, 0.4837, 0.8331], ["Ti", 0.2943, 0.2505, 0.4039], ["O", 0.9359, 0.6917, 0.6133], ["O", 0.411, 0.4637, 0.4018], ["Hf", 0.08, 0.3802, 0.3908], ["O", 0.3969, 0.6273, 0.2907], ["O", 0.2237, 0.3448, 0.2266], ["O", 0.0794, 0.6028, 0.5171], ["Ti", 0.0437, 0.765, 0.5394], ["Ti", 0.1971, 0.7042, 0.4395], ["O", 0.5949, 0.3889, 0.769], ["Ti", 0.8028, 0.7422, 0.6335], ["O", 0.2018, 0.7869, 0.3643], ["O", 0.2614, 0.6056, 0.3959], ["Hf", 0.6287, 0.2469, 0.8168], ["O", 0.6299, 0.6472, 0.7983], ["O", 0.0009, 0.5183, 0.4175], ["O", 0.6627, 0.3939, 0.663], ["O", 0.7612, 0.2998, 0.4636], ["O", 0.7679, 0.9528, 0.7589], ["Ti", 0.5618, 0.7986, 0.3082], ["O", 0.2283, 0.4797, 0.705], ["O", 0.9655, 0.114, 0.5444], ["Ti", 0.5649, 0.2411, 0.4561], ["Ti", 0.1307, 0.2977, 0.7174], ["O", 0.6532, 0.7019, 0.3391], ["O", 0.9254, 0.7907, 0.8098], ["O", 0.6148, 0.3269, 0.8892], ["Hf", 0.2471, 0.6753, 0.7133], ["O", 0.0984, 0.8082, 0.4591], ["O", 0.219, 0.8217, 0.5679], ["O", 0.8767, 0.9029, 0.5974], ["O", 0.7216, 0.9584, 0.3679], ["O", 0.032, 0.2044, 0.6499], ["O", 0.7028, 0.01, 0.477], ["O", 0.4564, 0.4127, 0.2994], ["O", 0.2592, 0.0565, 0.6172], ["O", 0.4782, 0.9485, 0.553], ["O", 0.4609, 0.0638, 0.8256], ["O", 0.6034, 0.3955, 0.5075], ["O", 0.6266, 0.7795, 0.6492], ["Ti", 0.8959, 0.5038, 0.6517], ["O", 0.6959, 0.1826, 0.7435], ["Ti", 0.3636, 0.0274, 0.5616], ["O", 0.8069, 0.7493, 0.7116], ["Ti", 0.5538, 0.889, 0.6157], ["O", 0.0839, 0.9527, 0.5322], ["Ti", 0.2944, 0.4263, 0.2927], ["Ti", 0.3912, 0.5738, 0.4552], ["O", 0.1757, 0.0006, 0.773], ["O", 0.1962, 0.4176, 0.4642], ["O", 0.2413, 0.0556, 0.3932], ["O", 0.0198, 0.1429, 0.7732], ["Ti", 0.0113, 0.4708, 0.8143], ["Ti", 0.7712, 0.133, 0.4056], ["H", 0.328, 0.8025, 0.2267], ["H", 0.1342, 0.3348, 0.2163], ["H", 0.4377, 0.1993, 0.2852], ["H", 0.7024, 0.8427, 0.2222], ["H", 0.19, 0.9425, 0.7994], ["H", 0.5373, 0.279, 0.9145], ["H", 0.8117, 0.4745, 0.8725], ["H", 0.4432, 0.9774, 0.8082]]}, "structure_after_r2scan": {"lattice_angstrom": [[10.97, 0.0, 0.0], [-5.485, 9.5, 0.0], [0.0, 0.0, 23.949]], "sites_fractional": [["W", 0.2204, 0.6656, 0.0497], ["S", 0.8867, 0.3323, 0.984], ["S", 0.8878, 0.3328, 0.1153], ["W", 0.387, 0.9991, 0.0504], ["S", 0.0542, 0.6659, 0.984], ["S", 0.054, 0.666, 0.1154], ["W", 0.2203, 0.1654, 0.05], ["S", 0.8871, 0.832, 0.9839], ["S", 0.8871, 0.833, 0.1152], ["W", 0.3871, 0.4998, 0.0503], ["S", 0.0542, 0.1662, 0.9839], ["S", 0.0525, 0.1653, 0.1145], ["W", 0.5541, 0.8326, 0.0498], ["S", 0.2216, 0.4998, 0.9841], ["S", 0.2201, 0.4996, 0.1155], ["W", 0.5544, 0.3323, 0.0499], ["S", 0.221, 0.9992, 0.9844], ["S", 0.2199, 0.9989, 0.1157], ["W", 0.7208, 0.6662, 0.0499], ["S", 0.3865, 0.3329, 0.9853], ["S", 0.3878, 0.3324, 0.1154], ["W", 0.8867, 0.9989, 0.0491], ["S", 0.5537, 0.6657, 0.9843], ["S", 0.5543, 0.6662, 0.1155], ["W", 0.7207, 0.1659, 0.0499], ["S", 0.3872, 0.8329, 0.9844], ["S", 0.3874, 0.8321, 0.1154], ["W", 0.888, 0.4995, 0.0499], ["S", 0.5533, 0.1643, 0.985], ["S", 0.5543, 0.166, 0.1158], ["W", 0.0538, 0.8324, 0.0498], ["S", 0.7218, 0.4999, 0.9847], ["S", 0.721, 0.4994, 0.1154], ["W", 0.0542, 0.3334, 0.0493], ["S", 0.72, 0.9993, 0.9838], ["S", 0.7213, 0.9995, 0.1148], ["Ti", 0.8755, 0.4731, 0.3576], ["O", 0.7628, 0.1951, 0.8437], ["O", 0.5715, 0.8003, 0.5551], ["O", 0.4147, 0.0996, 0.2999], ["O", 0.7649, 0.8081, 0.4919], ["O", 0.8751, 0.5538, 0.7246], ["O", 0.715, 0.4757, 0.3398], ["O", 0.0491, 0.9916, 0.6824], ["O", 0.5261, 0.0056, 0.6714], ["O", 0.7934, 0.4306, 0.5785], ["O", 0.2354, 0.866, 0.6962], ["O", 0.929, 0.902, 0.4085], ["O", 0.253, 0.4933, 0.5815], ["O", 0.1681, 0.1769, 0.4593], ["O", 0.1317, 0.4513, 0.3102], ["Ti", 0.4666, 0.374, 0.7089], ["O", 0.1715, 0.2729, 0.3538], ["O", 0.8563, 0.6195, 0.5064], ["Hf", 0.7709, 0.6119, 0.7856], ["O", 0.9684, 0.3436, 0.5483], ["Ti", 0.2397, 0.0251, 0.6992], ["O", 0.3637, 0.8853, 0.444], ["Ti", 0.7309, 0.8161, 0.4094], ["O", 0.3165, 0.6879, 0.5021], ["Hf", 0.3814, 0.9804, 0.3635], ["Ti", 0.0722, 0.0697, 0.6028], ["Ti", 0.2028, 0.6229, 0.5818], ["O", 0.5258, 0.188, 0.5977], ["O", 0.1891, 0.2345, 0.5651], ["Ti", 0.0889, 0.9698, 0.4474], ["Ti", 0.8781, 0.4511, 0.5131], ["Ti", 0.5836, 0.3759, 0.591], ["O", 0.0675, 0.4538, 0.8724], ["O", 0.6271, 0.8631, 0.2382], ["O", 0.4759, 0.5512, 0.5175], ["Ti", 0.5696, 0.4964, 0.36], ["O", 0.9651, 0.338, 0.7597], ["O", 0.8635, 0.2943, 0.3609], ["Hf", 0.4592, 0.584, 0.6096], ["Hf", 0.5931, 0.7544, 0.7434], ["O", 0.6719, 0.6066, 0.4267], ["Ti", 0.2111, 0.66, 0.3128], ["O", 0.227, 0.7404, 0.2461], ["O", 0.4266, 0.7706, 0.7522], ["O", 0.1305, 0.6482, 0.7846], ["O", 0.363, 0.72, 0.6318], ["Ti", 0.489, 0.8688, 0.4893], ["O", 0.6611, 0.6052, 0.5895], ["O", 0.3922, 0.1174, 0.4982], ["Hf", 0.9521, 0.9462, 0.7605], ["O", 0.7283, 0.0473, 0.601], ["O", 0.0783, 0.5735, 0.6437], ["O", 0.2745, 0.2793, 0.7227], ["O", 0.4324, 0.3816, 0.6195], ["O", 0.8204, 0.2984, 0.6559], ["O", 0.5718, 0.1108, 0.4073], ["Ti", 0.6778, 0.6027, 0.5018], ["O", 0.4915, 0.3035, 0.4039], ["Ti", 0.6061, 0.1954, 0.6794], ["O", 0.0027, 0.5792, 0.3113], ["Ti", 0.0924, 0.2716, 0.5137], ["Ti", 0.8251, 0.1562, 0.7822], ["Ti", 0.7617, 0.942, 0.5394], ["O", 0.5313, 0.7572, 0.4384], ["Ti", 0.8894, 0.2193, 0.6085], ["O", 0.4391, 0.8488, 0.3281], ["O", 0.948, 0.2128, 0.4439], ["O", 0.4336, 0.1727, 0.7037], ["O", 0.4976, 0.555, 0.6966], ["O", 0.8225, 0.4836, 0.838], ["Ti", 0.2883, 0.2448, 0.4004], ["O", 0.926, 0.6934, 0.6175], ["O", 0.3956, 0.4564, 0.4075], ["Hf", 0.0756, 0.3824, 0.3923], ["O", 0.3752, 0.6095, 0.2809], ["O", 0.2142, 0.311, 0.2257], ["O", 0.0685, 0.6053, 0.5237], ["Ti", 0.0343, 0.7677, 0.5431], ["Ti", 0.1878, 0.7025, 0.4415], ["O", 0.582, 0.391, 0.7697], ["Ti", 0.7937, 0.7436, 0.6387], ["O", 0.1942, 0.7845, 0.3654], ["O", 0.2505, 0.6021, 0.3946], ["Hf", 0.6067, 0.2435, 0.8202], ["O", 0.6168, 0.6473, 0.8027], ["O", 0.9931, 0.5209, 0.4228], ["O", 0.6535, 0.4008, 0.6651], ["O", 0.752, 0.2999, 0.4673], ["O", 0.7575, 0.9558, 0.7629], ["Ti", 0.5343, 0.7697, 0.2995], ["O", 0.2103, 0.4841, 0.7124], ["O", 0.943, 0.1046, 0.5468], ["Ti", 0.5558, 0.2408, 0.4598], ["Ti", 0.1171, 0.301, 0.7222], ["O", 0.6339, 0.7019, 0.3416], ["O", 0.9128, 0.7957, 0.8146], ["O", 0.5642, 0.3246, 0.8837], ["Hf", 0.2404, 0.6846, 0.7177], ["O", 0.0976, 0.8087, 0.4624], ["O", 0.2089, 0.828, 0.5726], ["O", 0.868, 0.902, 0.6009], ["O", 0.7342, 0.9759, 0.3804], ["O", 0.022, 0.2072, 0.6524], ["O", 0.6893, 0.0142, 0.4857], ["O", 0.4344, 0.4013, 0.3072], ["O", 0.2446, 0.0656, 0.6178], ["O", 0.4673, 0.9498, 0.5577], ["O", 0.4369, 0.0586, 0.8207], ["O", 0.5963, 0.3977, 0.51], ["O", 0.6205, 0.7875, 0.6544], ["Ti", 0.8861, 0.5071, 0.656], ["O", 0.6821, 0.1887, 0.7468], ["Ti", 0.3554, 0.0324, 0.5657], ["O", 0.7974, 0.7518, 0.7167], ["Ti", 0.5428, 0.8948, 0.6222], ["O", 0.0677, 0.952, 0.5318], ["Ti", 0.2705, 0.4066, 0.2893], ["Ti", 0.3835, 0.5734, 0.4588], ["O", 0.1676, 0.0111, 0.775], ["O", 0.1855, 0.4257, 0.4678], ["O", 0.2401, 0.0513, 0.394], ["O", 0.0066, 0.148, 0.7774], ["Ti", 0.001, 0.4805, 0.8156], ["Ti", 0.7649, 0.1389, 0.4156], ["H", 0.3039, 0.7944, 0.2208], ["H", 0.1264, 0.2757, 0.2057], ["H", 0.4369, 0.1838, 0.2799], ["H", 0.678, 0.8464, 0.2093], ["H", 0.2109, 0.9866, 0.8048], ["H", 0.4939, 0.3403, 0.9009], ["H", 0.8037, 0.4801, 0.8777], ["H", 0.4316, 0.9721, 0.8084]]}, "definitions": "The barrier for holes is the channel's valence edge less the insulator's, and that for electrons is the insulator's conduction edge less the channel's. By our own rule, the glass's valence edge passes over one filled level for every 20 anions, which in oxides usually puts it 0.2 to 0.7 eV under the highest, and with nitrogen can put it further. Its conduction edge passes over up to as many empty levels that are spread over fewer than ten atoms.", "run_times": ["r²SCAN and HSE06 on the channel in our DFT code, 2 runs (3 to 12 atoms): 22 to 28 s each on 16 vCPUs (AMD EPYC, Intel Xeon).", "melt, quench and vibrations of the glass with PET-MAD, 6 runs (105 atoms): 1,801 to 2,863 s each on 4 vCPUs (AMD EPYC).", "r²SCAN relaxation of the glass in our DFT code, 6 runs (105 atoms): 238 to 705 s each on 16 vCPUs (AMD EPYC, Intel Xeon).", "levels of the glass in our DFT code, once with HSE06 and twice with dielectric-dependent PBE0, 6 runs (105 atoms): 349 to 1,155 s each on 16 vCPUs (AMD EPYC, Intel Xeon).", "melt and quench of the film with PET-MAD, 16 runs (132 atoms): 1,575 to 3,360 s each on 4 vCPUs (AMD EPYC).", "relaxation of the sheet on the film with PET-MAD and D3, 16 runs (168 atoms): 406 to 713 s each on 4 vCPUs (AMD EPYC).", "r²SCAN+rVV10 relaxation of the stack in our DFT code, 16 runs (168 atoms): 66 to 275 s each on 16 vCPUs (AMD EPYC, Intel Xeon)."]}